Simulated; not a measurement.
{"formula": "Cs2RbVCl6", "space_group": "Fm-3m", "property": "relaxed structure and formation energy", "method": {"name": "r²SCAN+U+rVV10 (U = 1 eV on V)", "program": "dft", "known_error": "On oxides and halides with a U in our tests, it missed measured formation enthalpies by 0.03 eV per atom and volumes by 2% on average. Its competing phases and elements may have used any of our builds. Put on one zero, their energies agreed within 0.13 meV per atom in nine of ten, but about one magnetic run in fifty ended in another state."}, "notes": ["A learned potential took the relaxation's first steps, and DFT finished it. No distortion of lower symmetry was looked for, except any that an order of spins or orbitals brings, so the crystal may be unstable against one.", "The hull is built from a list of measured and predicted phases of these elements, in the same method. Most of those were relaxed by a learned potential and then loosely by DFT, which in a few left the potential's cell as it was.", "The energies of the metals with a U, and of O₂, F₂ and Cl₂, each have a shift that is fitted to measured formation enthalpies.", "The formation energy is relative to bcc Cs, bcc Rb, V's fitted energy and Cl₂'s fitted energy.", "Our list of phases has no other structure of this formula, so none was compared.", "In our tests on five chlorides and bromides, the gap in r²SCAN with a U was up to 1.5 eV too narrow.", "r²SCAN+U+rVV10 can choose the wrong magnetic order, or give one to a crystal that really has none."], "caution": "Some of these results are doubtful; see the notes after them.", "values": {"formation_energy_eV_per_atom": -2.014, "energy_above_hull_meV_per_atom": 15, "band_gap_eV": 1.6, "gap_is_direct": false, "least_direct_gap_eV": 1.68, "density_g_per_cm3": 3.21, "volume_Å3_per_atom": 31.79, "magnetic_order": "ferromagnetic", "kind_of_order_is_decided_in_this_method": false, "net_moment_μB_per_formula_unit": 2.0, "dimensions_of_bonding": 3, "is_polar": false, "nearest_neighbours_Å": {"V–Cl": 2.38, "Rb–Cl": 3.03, "Cs–Cl": 3.84}, "neighbours": {"Cs": "12 Cl at 3.84 Å [CsCl₁₂ cuboctahedron]", "Rb": "6 Cl at 3.03 Å [RbCl₆ octahedron]", "V": "6 Cl at 2.38 Å [VCl₆ octahedron]", "Cl": "1 V at 2.38 Å, 1 Rb at 3.03 Å and 4 Cs at 3.84 Å"}, "lowest_mixture_of_other_formulas": [{"formula": "Cs3VCl6", "space_group": "C2/c", "share_of_atoms": 0.667, "formation_energy_eV_per_atom": -2.041, "structure_is_by_analogy": true}, {"formula": "Rb3VCl6", "space_group": "P2_1/c", "share_of_atoms": 0.333, "formation_energy_eV_per_atom": -2.007, "structure_is_by_analogy": true}], "energy_above_that_mixture_meV_per_atom": 15}, "structure": {"cell": {"a": 10.834}, "sites": [["Cs", "8c", 0.25, 0.25, 0.25], ["Rb", "4a", 0, 0, 0], ["V", "4b", 0.5, 0.5, 0.5], ["Cl", "24e", 0.28, 0, 0]], "relaxed_in": "r²SCAN+U+rVV10 (U = 1 eV on V)", "before_relaxation": {"source": "a calculated one from the Alexandria database", "space_group": "Fm-3m", "cell": {"a": 11.066}, "sites": [["Cs", "8c", 0.25, 0.25, 0.25], ["Rb", "4a", 0, 0, 0], ["V", "4b", 0.5, 0.5, 0.5], ["Cl", "24e", 0.2833, 0, 0]]}}, "notes_on_the_results": {"notes": ["Another state ties with parallel spins, which are shown by convention.", "The magnetic order is undecided, since the lowest states are too close to rank with confidence. The spins lie 7.7 Å or more apart and hardly couple, so they would be paramagnetic at all but the lowest temperatures.", "The gap depends on the order: in r²SCAN+U+rVV10 and on the same k-points, another state, with opposed spins and no net moment, has a gap that is 0.07 eV wider.", "Occupations of the d shells' natural orbitals, out of 1 for each spin, with U = 1 eV on V: V, majority 0.99 × 2, 0.28 × 2, 0.13 and minority 0.23 × 2, 0.09, 0.07 × 2.", "The electrons with a U may settle in several states, and this is the lowest that a search found in this cell. The orbitals with a U have less symmetry than the starting structure, and the atoms were free to follow.", "The band gap is indirect, from X to Γ. Both edges of the gap belong to the majority spin. The least direct gap within one spin lies at X."]}, "run_times": {"relaxation_and_ground_state": ["The learned potential PET-OMat, first guess at the structure, which DFT may not use (10 atoms): 7 s on 4 vCPUs (AMD EPYC).", "r²SCAN+U+rVV10 single point, 3 runs (10 atoms, 3×3×3 k-mesh): from 19 s (light settings) to 41 s (spin-polarised) on 4 vCPUs (Intel Xeon), summing to 87 s.", "r²SCAN+U+rVV10 search for the lowest filling of the orbitals, 2 runs (10 atoms, 2×2×2 k-mesh, spin-polarised, light settings): 18 s to 2.2 min each on 4 vCPUs (Intel Xeon).", "r²SCAN+U+rVV10 single point, 7 runs (10 atoms, spin-polarised): from 7 s (16 k-points, light settings) to 11 s (4×4×4 k-mesh, light settings) on 4 vCPUs (Intel Xeon), summing to 66 s.", "r²SCAN+U+rVV10 single point, 2 runs (20 atoms, 32 k-points, spin-polarised, light settings): 7 to 17 s each on 16 vCPUs.", "r²SCAN+U+rVV10 relaxation (10 atoms, 3×3×3 k-mesh, spin-polarised, 5 steps): 20 s on 4 vCPUs (Intel Xeon).", "r²SCAN+U+rVV10 relaxation, 4 runs (spin-polarised): from 7 s (10 atoms, 128 k-points, 2 steps) to 25 s (20 atoms, 64 k-points, 2 steps) on 16 vCPUs (Intel Xeon), summing to 55 s.", "r²SCAN+U+rVV10 single point with band energies, 2 runs (10 atoms, 128 k-points, spin-polarised): 5 s (bands at 8 k-points) and 6 s (bands at 32 k-points) on 16 vCPUs (AMD EPYC).", "Together these used 46 vCPU-minutes."]}}